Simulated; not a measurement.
{"formula": "Rb2AgBr3", "space_group": "Pnma", "property": "lattice thermal conductivity", "of": {"temperature_K": 600}, "method": {"name": "the phonons' Boltzmann equation with three-phonon, four-phonon and isotope scattering, and wave-like tunnelling between branches, on forces from r²SCAN+rVV10", "program": "The DFT code, phono3py 4.13 and FourPhonon 1.3, with our own scripts for the force constants", "known_error": "In our tests near 300 K, some in PBEsol, crystals that were too anharmonic for this method or had imaginary modes came out at 0.3 to 4 times the measured value."}, "notes": ["The crystal is taken as perfectly ordered, and any mixing of its elements on one kind of site, as in a solid solution, would usually lower the conductivity, and greatly if their masses differ widely.", "An element's sites are numbered in the order in which the structure lists them.", "Wavevectors q are in the reciprocal axes of the conventional cell.", "The remaining notes are on the crystal's structure and ground state.", "r²SCAN+rVV10 puts Cu's and Ag's filled d levels too high, so such a compound's gap is typically 1 to 2 eV too narrow, and can close."], "caution": "Some of these results are doubtful; see the notes after them.", "structure": {"cell": {"a": 9.474, "b": 4.627, "c": 18.512}, "sites": [["Rb", "4c", 0.073, 0.25, 0.2116], ["Rb", "4c", 0.248, 0.25, 0.9591], ["Ag", "4c", 0.1281, 0.25, 0.6348], ["Br", "4c", 0.0036, 0.25, 0.4009], ["Br", "4c", 0.1936, 0.25, 0.7767], ["Br", "4c", 0.3846, 0.25, 0.5722]], "relaxed_in": "r²SCAN+rVV10", "starting_structure": "a calculated one from the Materials Project"}, "values": {"conductivity_W_per_m_K": null}, "ground_state": {"method": "r²SCAN+rVV10", "program": "dft", "energy_above_hull_meV_per_atom": 0, "magnetic_order": "none"}, "notes_on_the_results": {"notes": ["The conductivity isn't settled, since in displacements as large as thermal motion's at 600 K the cubic forces are 52.2% of the harmonic ones, and we trust force constants of the lattice at rest only up to 30%. The fitted force constants give no imaginary phonon.", "Its phonons' widths are on average 18.5% of their frequencies, counting none as over 100%, where we trust this perturbation theory only up to 8%. Without four-phonon scattering, whose calculated rates are unsure once they are so high, the mean width would be 9.2%. The solution itself came to 0.30 W/(m K), as a mean over directions. That and the figures below may be far off, and count as no values. In our tests, crystals that were too anharmonic mostly came out at 0.4 to 0.9 times their measured conductivities, but CuI at 4 times. The force constants were fitted to the forces in 58 randomly displaced supercells, with Born charges found by perturbation theory with r²SCAN.", "By direction, the solution came to 0.29 W/(m K) along a, 0.35 along b and 0.26 along c.", "The heat capacity is 1.22 MJ/(m³ K). In displacements as large as classical thermal motion's, the cubic forces are 52% of the harmonic ones. The strongest bonds set that figure, which says little of a loosely held atom. Over all the modes, most of which carry little heat, the phonons' widths are on average 18.5% of their frequencies, and would be 9.2% without four-phonon scattering. Four-phonon collisions make 28% of the scattering of those that carry the heat.", "Half of the heat is carried by phonons below 20 cm⁻¹, and nine tenths below 64, in a spectrum that reaches 150. Half is carried by free paths of over 4.8 nm, in modes that hold 0.80% of the heat capacity. Half is carried by phonons that are faster than 1.2 km/s, and half by those that live longer than 3.7 ps. These medians follow whichever modes still carry the heat, so more scattering can raise them.", "By frequency, in steps of 10 cm⁻¹ from zero, the shares of the heat are 11, 37, 22, 9, 5, 4, 4, 3 and 3%, with 2% above 90. By branch, counted from the lowest at each wavevector, the first 6 carry 23, 17, 16, 5, 10 and 2%, and the other 66 together 26%.", "These are the 8 modes with the largest shares of the heat on this mesh of 273 wavevectors, each with its number of equivalent wavevectors, its frequency, speed and lifetime, and their joint share: branch 3 at q = (0, 1/13, 0), ×2, 14 cm⁻¹, 2.4 km/s, 12 ps, 3.7%; branch 3 at q = (1/7, 0, 0), ×2, 12 cm⁻¹, 2.3 km/s, 14 ps, 3.5%; branch 5 at q = (1/7, 0, 1/3), ×4, 20 cm⁻¹, 2.3 km/s, 5.4 ps, 2.8%; branch 1 at q = (1/7, 1/13, 0), ×4, 8 cm⁻¹, 1.1 km/s, 23 ps, 2.2%; branch 1 at q = (1/7, 1/13, 1/3), ×8, 12 cm⁻¹, 1.2 km/s, 8.9 ps, 2.2%; branch 3 at q = (1/7, 1/13, 0), ×4, 20 cm⁻¹, 2.3 km/s, 4.7 ps, 2.2%; branch 5 at q = (1/7, 1/13, 1/3), ×8, 24 cm⁻¹, 2.1 km/s, 3.0 ps, 2.2%; branch 5 at q = (0, 1/13, 1/3), ×4, 21 cm⁻¹, 2.4 km/s, 4.2 ps, 2.2%. The modes nearest Γ also stand for the longer waves that the mesh misses, so their shares, and those of the lowest frequencies, depend on the mesh. The four-phonon rates are sampled at random, so the lifetime and share of a mode that is scattered mostly that way can be far off.", "It would be 21% higher without four-phonon scattering, the same with one isotope of each element, and the same by relaxation times, which treat every collision as resisting the flow. Tunnelling between modes gives 55% of it, or 0.16 W/(m K), which is left out of the shares of the heat above. Our own correction for the longest sound waves, which phono3py's mesh samples poorly, gives 6% of the conductivity. In grains of 100 nm, whose walls scatter every phonon, it is 0.29 W/(m K), or 97% as much. That includes 0.16 W/(m K) of tunnelling, which was calculated again with the walls' scattering added to the modes' widths. Of the heat in those grains, tunnelling aside, half is carried below 21 cm⁻¹ and nine tenths below 66, and the lowest three branches carry 53%. With tunnelling, the conductivity within such a grain is 0.27 W/(m K) along a, 0.34 along b and 0.25 along c. Tunnelling isn't calculated again for the mean values without four-phonon scattering and with one isotope of each element, but is held at 0.16 W/(m K).", "By the fitted force constants, the lowest optical mode at Γ is 22 cm⁻¹, moving the atoms mostly along b, with 38% of its kinetic energy on Br (21% on Br1 and 16% on Br3), 37% on Ag and 25% on Rb (24% on Rb2); and the lowest mode of the waves that double the cell, at q = (0, 0, 1/2), is 12 cm⁻¹, moving the atoms mostly along a, with 46% of its kinetic energy on Br (16% on Br2 and 15% on Br1), 33% on Rb (16% on Rb1 and 16% on Rb2) and 22% on Ag. Under 40 cm⁻¹ the fit can be off by tens of cm⁻¹, and can hide a weak instability. A mode can be low because its atoms are heavy, so these shares needn't show which atom is held most loosely.", "At 600 K its phonons are strongly damped. Heat then also shifts their frequencies, which is left out, and can change the value by a third or more.", "A separate calculation of its harmonic spectrum, by frozen waves, found no imaginary mode at its own wavevectors."]}, "run_times": {"this_property": ["Drawing of randomly displaced supercells: 2 s on 4 vCPUs (AMD EPYC).", "r²SCAN+rVV10 single point, 62 runs: from 8 s (72 atoms, 2 k-points) to 34 s (120 atoms, 2 k-points) on 16 vCPUs, summing to 19 min.", "r²SCAN DFPT permittivity and Born charges with their ground state (24 atoms, 12 k-points, further k-points of its own for the field's response): 34 s on 16 vCPUs (AMD EPYC).", "phono3py and FourPhonon, phonon Boltzmann transport with three-phonon scattering and randomly sampled four-phonon processes, after a fit of force constants to given forces (24 atoms, 273 three-phonon q-points): 5.5 min on 16 vCPUs (AMD EPYC).", "Together these used 6.8 vCPU-hours."]}}